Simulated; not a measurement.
{"formula": "Rb2Ag4S3", "space_group": "C2/m", "property": "self-trapping of a carrier as a small polaron", "of": {"carrier": "hole"}, "method": {"name": "r²SCAN supercell at one k-point, searched from several distortions in PBEsol, with the carrier's self-interaction avoided by taking its energy from an orbital of the distorted, neutral cell and its forces from a run with a twentieth of it", "program": "VASP 6.6.1, with our DFT code for the permittivities", "known_error": "In 34 cases in oxides and halides, of which only three were free holes, it agreed with measurement on whether a carrier traps itself."}, "notes": ["Only a few of the crystal's bonds and sites were distorted, so a trap elsewhere isn't ruled out.", "The remaining notes are on the crystal's structure and ground state.", "r²SCAN puts Cu's and Ag's filled d levels too high, so such a compound's gap is typically 0.6 to 1.1 eV too narrow, and can close."], "structure": {"cell": {"a": 18.093, "b": 4.3, "c": 11.851, "beta": 108.39}, "sites": [["Rb", "4i", 0.1688, 0, 0.3407], ["Rb", "4i", 0.3113, 0, 0.1581], ["Ag", "4i", 0.0841, 0, 0.5833], ["Ag", "4i", 0.0873, 0, 0.0079], ["Ag", "4i", 0.4813, 0, 0.8688], ["Ag", "4i", 0.4882, 0, 0.6258], ["S", "4i", 0.0324, 0, 0.7742], ["S", "4i", 0.347, 0, 0.8929], ["S", "4i", 0.3614, 0, 0.4596]], "relaxed_in": "r²SCAN", "starting_structure": "a calculated one from the Materials Project"}, "values": {"trapping_energy_eV": 0.0}, "ground_state": {"method": "r²SCAN", "program": "our DFT code", "energy_above_hull_meV_per_atom": 1, "magnetic_order": "none"}, "notes_on_the_results": {"notes": ["The supercell has 54 atoms, and its images lie 11.1 Å apart. In that cell, at one mean-value k-point, away from Γ, VASP relaxed five starting distortions with PBEsol, in which none bound the hole, and then the likeliest of them with r²SCAN. In r²SCAN, at that k-point, the undistorted cell's highest filled orbital is 50% on S and 49% on Ag, counting only what lies within spheres about the atoms.", "No self-trapped hole was found. From the likeliest starting structure it spread too far to count as localised in both functionals, even when the forces that it exerts on the atoms were artificially increased. So the trapping energy is given as 0. A large polaron, wider than the cell, isn't ruled out.", "A starting distortion around a single atom was calculated for Ag and S, and for no other element. A lower state may have been missed, since the starting structures covered two of the four sites of Ag and two of the three sites of S."]}, "run_times": {"this_property": ["Our DFT code, r²SCAN single point (18 atoms, 24 k-points): 15 s on 4 vCPUs (AMD EPYC).", "Our DFT code, r²SCAN DFPT permittivity and Born charges with their ground state (18 atoms, 25 k-points): 4.7 min on 16 vCPUs (AMD EPYC).", "Our DFT code, r²SCAN DFPT Γ-point phonons with their ground state (18 atoms, 25 k-points): 23 min on 16 vCPUs (AMD EPYC)."]}}